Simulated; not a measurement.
{"formula": "Mg4Bi", "space_group": "I4/m", "property": "orbital make-up of the electronic states", "method": {"name": "r²SCAN, with Löwdin's projections of the states", "program": "our DFT code", "known_error": "In our tests on 61 crystals, our DFT code and VASP agreed within 0.05 eV on a centre and 1 point on a share nine times in ten, but another choice of orbitals often changes a share by 10 to 60% of itself, and typically moves a centre by 0.1 eV, or by 0.3 for an early metal's d and 0.7 for a metal's p."}, "notes": ["Our DFT code projects the states on free atoms' orbitals, made orthogonal by Löwdin's method, and our own script averages over energy, so counts and shares are approximate.", "A shell's centre is the mean energy of the middle 80% of its filled states, over all its element's atoms, and its marks are the means around their 10% and 90% points. Its count includes its share of the bonds, so a formally empty shell has one too.", "Energies are from the Fermi level, and states are counted down to −17 eV. A shell may have gaps between its marks, so its centre is a mean and needn't be a level. Weight in a distant band can pull a mark far out, and the centre too.", "Densities of states are of both spins, and are converged to about 5%, except beside narrow peaks and in dips. Those at the Fermi level are averaged over about 0.1 eV, so beside a steep edge they take in its tail.", "These states are calculated without spin–orbit coupling, which would split Bi 6p."], "caution": "Some of these results are doubtful; see the notes after them.", "values": {"filled_shells": {"Bi 6s": {"electrons_per_atom": 1.9, "centre_eV": -11.5, "lower_mark_eV": -11.9, "upper_mark_eV": -7.1}, "Bi 6p": {"electrons_per_atom": 4.5, "centre_eV": -3.39, "lower_mark_eV": -5.5, "upper_mark_eV": -1.2}}, "states_at_the_fermi_level_per_eV_per_atom": 0.33, "mean_states_per_eV_per_atom_in_ranges_from_the_fermi_level": {"−1.5 to 0 eV": 0.37, "−0.3 to 0 eV": 0.33, "0 to 0.3 eV": 0.37, "0 to 1.5 eV": 0.45}, "shares_at_the_fermi_level_percent": {"Bi 6p": 15, "Bi 6s": 1, "the rest": 84}, "states_at_the_fermi_level_per_eV_per_atom_of_its_element": {"Bi 6s": 0.018, "Bi 6p": 0.25}}, "structure": {"cell": {"a": 7.363, "c": 4.417}, "sites": [["Mg", "8h", 0.1939, 0.399, 0], ["Bi", "2a", 0, 0, 0]], "relaxed_in": "r²SCAN", "starting_structure": "a calculated one from the Alexandria database"}, "ground_state": {"method": "r²SCAN", "program": "our DFT code", "energy_above_hull_meV_per_atom": 104, "magnetic_order": "none"}, "notes_on_the_results": {"notes": ["Within 1.5 eV of the Fermi level the density of states, per eV and atom and averaged over about 0.1 eV, is highest (0.50) at +0.50 eV. Within 1.5 eV of the Fermi level it is lowest (0.31) at −0.05 eV.", "The rest of the states lies in shells that aren't named, such as most elements' outer s, or in no orbital, as between the atoms. At the Fermi level it is so large that the named shells are a poor description. Most metals' empty p shells aren't projected on, so their neighbours' counts and shares take in part of that weight."]}, "run_times": {"this_property": ["Our DFT code, r²SCAN single point with density of states (5 atoms, 9×9×9 k-mesh, 17×17×17 k-mesh for the density of states): 13 s on 16 vCPUs (AMD EPYC)."]}}